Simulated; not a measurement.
{"formula": "OsSb2", "space_group": "Pnnm", "property": "relaxed structure and formation energy", "method": {"name": "r²SCAN", "program": "our DFT code", "known_error": "On compounds other than oxides and halides in our tests, it missed measured formation enthalpies by 0.06 eV per atom and volumes by 1.6% on average. Its competing phases and elements may have used one too. Put on one zero, their energies agreed within 0.13 meV per atom in nine of ten, but about one magnetic run in fifty ended in another state."}, "notes": ["A learned potential took the relaxation's first steps, and DFT finished it. No distortion of lower symmetry was looked for, except any that an order of spins or orbitals brings, so the crystal may be unstable against one.", "The values with spin–orbit coupling rest on a further run, with no atom moved. All the others leave it out. In our tests on six compounds, our DFT code and VASP differed by 0.01 eV per atom on average in the coupling's effect on the formation energy.", "The hull is built from a list of measured and predicted phases of these elements, in the same method. Most of those were relaxed by a learned potential and then loosely by DFT, which in a few left the potential's cell as it was.", "In our tests the cohesive energies of 22 transition metals missed by 0.4 eV per atom on average, and a compound carries its elements' errors in proportion.", "The formation energy is relative to hcp Os and rhombohedral Sb.", "Our list of phases has no other structure of this formula, so none was compared."], "caution": "Some of these results are doubtful; see the notes after them.", "structure": {"cell": {"a": 5.967, "b": 6.723, "c": 3.243}, "sites": [["Os", "2a", 0, 0, 0], ["Sb", "4g", 0.1819, 0.3589, 0]], "relaxed_in": "r²SCAN", "before_relaxation": {"source": "a measured one from the Crystallography Open Database", "space_group": "Pnnm", "cell": {"a": 5.938, "b": 6.696, "c": 3.204}, "sites": [["Os", "2a", 0, 0, 0], ["Sb", "4g", 0.1804, 0.3589, 0]]}}, "values": {"formation_energy_eV_per_atom": -0.061, "energy_above_hull_meV_per_atom": 0, "cohesive_energy_eV_per_atom": 4.46, "band_gap_eV": 0.5, "gap_is_direct": false, "least_direct_gap_eV": 0.95, "density_g_per_cm3": 11.07, "volume_Å3_per_atom": 21.68, "magnetic_order": "none", "formation_energy_with_spin_orbit_eV_per_atom": -0.047, "band_gap_with_spin_orbit_eV": 0.57, "least_direct_gap_with_spin_orbit_eV": 0.9, "dimensions_of_bonding": 3, "is_polar": false, "nearest_neighbours_Å": {"Os–Sb": 2.65}, "neighbours": {"Os": "6 Sb (2 at 2.65 and 4 at 2.67 Å) and 2 Os at 3.24 Å", "Sb": "3 Os (1 at 2.65 and 2 at 2.67 Å) and 1 Sb at 2.88 Å"}, "lowest_mixture_of_other_formulas": [{"formula": "Sb", "share_of_atoms": 0.667}, {"formula": "Os", "share_of_atoms": 0.333}], "energy_above_that_mixture_meV_per_atom": -61}, "measured": ["Measured at 298 K: a = 5.938 Å, b = 6.696 Å and c = 3.204 Å (Bugaris et al., Inorganic Chemistry, 2014; COD 4340967). The relaxed volume is 2.1% larger. In the measured cell, the relaxed fractional coordinates put every atom within 0.01 Å of its measured place.", "The measured optical gap is 0.21 eV, at 298 K, by diffuse reflectance, taken here to be of the form with space group Pnnm (Bugaris et al.).", "Measured: band gap 0.2 eV.", "Measured: density 11.291 g/cm³ (loellingite).", "Measured: density 11.45 g/cm³ (loellingite).", "Measured: formation enthalpy -22.2 kJ/mol, or -0.0767 eV/atom (powder, high-temperature direct synthesis calorimetry).", "Measured: formation enthalpy -22.2 kJ/mol (powder, high-temperature direct synthesis calorimetry).", "Measured: volume 21.24 Å³/atom (298 K, diffraction).", "Measured: volume 20.95 Å³/atom (diffraction).", "Measured: volume 21.26 Å³/atom (diffraction)."], "notes_on_the_results": {"notes": ["With a gap as narrow as this crystal's, r²SCAN can put the wrong valley lowest, as it does in Ge.", "The relaxed crystal is itself among the listed phases, one from the Materials Project, and the Materials Project or the COD lists a sample in its space group.", "No moments survive from a start with parallel spins.", "The band gap is indirect, from the zone-boundary point k = (0.5, 0.5, 0.5) to a point near k = (0, 0, 0.25). The least direct gap lies at a point near k = (0, 0.23, 0.25). Here k is in the reciprocal axes of the conventional cell.", "Without spin–orbit coupling, a narrow gap in r²SCAN of a compound of Sb, Te, Hg or Tl can be too wide as well as too narrow."]}, "run_times": {"relaxation_and_ground_state": ["Our DFT code, r²SCAN single point, 4 runs (6 atoms): from 6 s (90 k-points) to 13 s (384 k-points) on 4 vCPUs (Intel Xeon), summing to 35 s.", "Our DFT code, r²SCAN relaxation (6 atoms, 144 k-points, 8 steps): 9 s on 4 vCPUs (Intel Xeon).", "Our DFT code, r²SCAN single point with band energies, 3 runs (6 atoms, 168 k-points): from 8 s (bands at 10 k-points) to 18 s (bands at 168 k-points) on 4 vCPUs (Intel Xeon), summing to 35 s.", "Our DFT code, r²SCAN+SOC single point with band energies (6 atoms, 90 k-points, bands at 16 k-points): 14 s on 4 vCPUs (Intel Xeon).", "Together these used 6.2 vCPU-minutes."]}}